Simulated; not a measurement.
{"formula": "NbCoGe", "space_group": "F-43m", "property": "lattice thermal conductivity", "of": {"temperature_K": 600}, "method": {"name": "the phonons' Boltzmann equation with three-phonon, four-phonon and isotope scattering, and wave-like tunnelling between branches, on forces from r²SCAN", "program": "The DFT code, phono3py 4.13 and FourPhonon 1.3, with our own scripts for the force constants", "known_error": "In our test of r²SCAN near 300 K on 44 crystals that are bonded in three dimensions, it lay typically 13% above single crystals' measured values and 50% above polycrystals', and one in ten was off by a factor of 2."}, "notes": ["The conductivity is a mean over directions, for the perfect lattice as it is at 0 K, whether or not that survives to this temperature.", "The force constants were fitted to the forces in 78 randomly displaced supercells, with Born charges found by perturbation theory with r²SCAN.", "The strongest bonds set the cubic forces' share, which says little of a loosely held atom.", "The carriers' medians are weighted by the heat that each mode carries, and that of the free path needn't be the product of the other two. These medians follow whichever modes still carry the heat, so more scattering can raise them.", "Branches are counted from the lowest at each wavevector.", "The phonons' mesh has 4,913 wavevectors, and a listed mode's share of the heat is that of all its equivalent wavevectors together. The modes nearest Γ also stand for the longer waves that the mesh misses, so their shares, and those of the lowest frequencies, depend on the mesh.", "Tunnelling between branches is in the conductivity, and is left out of the shares of the heat and of the medians.", "The grains' walls are taken to scatter every phonon.", "The crystal is taken as perfectly ordered, and any mixing of its elements on one kind of site, as in a solid solution, would usually lower the conductivity, and greatly if their masses differ widely.", "Wavevectors q are in the reciprocal axes of the conventional cell.", "The remaining notes are on the crystal's structure and ground state.", "In an intermetallic compound, boride, carbide or silicide of a transition metal, the gap in r²SCAN can be too wide as well as too narrow."], "structure": {"cell": {"a": 5.67}, "sites": [["Nb", "4a", 0, 0, 0], ["Co", "4c", 0.25, 0.25, 0.25], ["Ge", "4b", 0.5, 0.5, 0.5]], "relaxed_in": "r²SCAN", "starting_structure": "a calculated one from the Alexandria database"}, "values": {"conductivity_W_per_m_K": 18, "isotopically_pure_conductivity_W_per_m_K": 19, "conductivity_in_100_nm_grains_W_per_m_K": 13, "frequency_below_which_heat_is_carried_in_100_nm_grains_cm-1": {"50%": 153, "90%": 228}, "percent_of_heat_by_the_lowest_three_branches_in_100_nm_grains": 73, "lattice_thermal_diffusivity_mm2_per_s": 6.8, "isochoric_heat_capacity_MJ_per_m3_K": 2.66, "heat_carriers": {"median_free_path_nm": 24, "median_speed_km_per_s": 3.3, "median_lifetime_ps": 7.0, "percent_of_heat_capacity_that_carries_half_the_heat": 5.0}, "frequency_below_which_heat_is_carried_cm-1": {"50%": 139, "90%": 222}, "percent_of_heat_by_frequency_cm-1": {"0 to 25": 5, "25 to 50": 8, "50 to 75": 10, "75 to 100": 9, "100 to 125": 10, "125 to 150": 13, "150 to 175": 12, "175 to 200": 10, "200 to 225": 12, "225 to 250": 5, "over 250": 4}, "percent_of_heat_by_branch": {"1": 18, "2": 23, "3": 37, "4": 11, "5": 6, "6": 3, "7 to 9": 3}, "modes_that_carry_the_most_heat": [{"branch": 3, "at": "q = (1/17, 1/17, 1/17)", "equivalent_wavevectors": 8, "frequency_cm-1": 38, "speed_km_per_s": 6.3, "lifetime_ps": 53, "percent_of_heat": 3.2}, {"branch": 3, "at": "q = (3/17, 1/17, 1/17)", "equivalent_wavevectors": 24, "frequency_cm-1": 73, "speed_km_per_s": 6.2, "lifetime_ps": 19, "percent_of_heat": 2.3}, {"branch": 1, "at": "q = (1/17, 1/17, 1/17)", "equivalent_wavevectors": 8, "frequency_cm-1": 22, "speed_km_per_s": 3.6, "lifetime_ps": 85, "percent_of_heat": 1.6}, {"branch": 2, "at": "q = (1/17, 1/17, 1/17)", "equivalent_wavevectors": 8, "frequency_cm-1": 22, "speed_km_per_s": 3.6, "lifetime_ps": 85, "percent_of_heat": 1.6}, {"branch": 3, "at": "q = (2/17, 0, 0)", "equivalent_wavevectors": 6, "frequency_cm-1": 44, "speed_km_per_s": 6.3, "lifetime_ps": 30, "percent_of_heat": 1.3}, {"branch": 3, "at": "q = (2/17, 2/17, 0)", "equivalent_wavevectors": 12, "frequency_cm-1": 62, "speed_km_per_s": 6.2, "lifetime_ps": 18, "percent_of_heat": 1.2}, {"branch": 3, "at": "q = (3/17, 3/17, 1/17)", "equivalent_wavevectors": 24, "frequency_cm-1": 94, "speed_km_per_s": 6.0, "lifetime_ps": 10, "percent_of_heat": 1.1}, {"branch": 3, "at": "q = (5/17, 3/17, 1/17)", "equivalent_wavevectors": 48, "frequency_cm-1": 126, "speed_km_per_s": 5.6, "lifetime_ps": 5.8, "percent_of_heat": 1.1}], "heat_capacity_weighted_anharmonic_linewidth_percent_of_frequency": 0.74, "cubic_forces_at_classical_thermal_displacements_percent_of_harmonic": 15, "four_phonon_percent_of_heat_carrying_phonons_scattering": 10, "tunnelling_percent_of_conductivity": 1}, "ground_state": {"method": "r²SCAN", "program": "dft", "energy_above_hull_meV_per_atom": 0, "magnetic_order": "none"}, "notes_on_the_results": {"notes": ["The conductivity would be 13% higher without four-phonon scattering, and 4% lower in the relaxation-time approximation.", "Our own correction for the longest sound waves, which phono3py's mesh samples poorly, gives 5% of the conductivity.", "By the fitted force constants, the lowest optical mode at Γ is 233 cm⁻¹, with 63% of its kinetic energy on Ge and 35% on Nb; and the lowest mode of the waves that double the cell, at X, is 136 cm⁻¹, moving the atoms mostly along the wavevector, with 53% of its kinetic energy on Ge and 47% on Nb. A mode can be low because its atoms are heavy, so these shares needn't show which atom is held most loosely.", "A separate calculation of its harmonic spectrum, by frozen waves, found no imaginary mode at its own wavevectors."]}, "run_times": {"this_property": ["Drawing of randomly displaced supercells: 1 s on 4 vCPUs (AMD EPYC).", "r²SCAN single point, 78 runs: from 12 s (18 atoms, 18 k-points) to 33 s (24 atoms, 24 k-points) on 4 vCPUs (AMD EPYC), summing to 31 min.", "r²SCAN single point, 4 runs (30 atoms): from 20 s (36 k-points) to 27 s (48 k-points) on 16 vCPUs (AMD EPYC), summing to 93 s.", "r²SCAN DFPT permittivity and Born charges with their ground state (3 atoms, 7×7×7 k-mesh, further k-points of its own for the field's response): 16 s on 4 vCPUs (AMD EPYC).", "phono3py and FourPhonon, phonon Boltzmann transport with three-phonon scattering and randomly sampled four-phonon processes, after a fit of force constants to given forces (3 atoms, 4,913 three-phonon q-points): 1.8 min on 16 vCPUs (AMD EPYC).", "Together these used 3.0 vCPU-hours."]}}